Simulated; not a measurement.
{"material": "amorphous Al₀.₈P₀.₂O₁.₇ on GaN", "family": "amorphous insulators on GaN and silicon carbide", "design": {"channel": "GaN", "host": "Al", "guest": "P", "share": 0.2, "nitrogen": 0}, "what": "one periodic stack of amorphous Al₀.₈P₀.₂O₁.₇ and GaN(0001), with two interfaces", "formula": "Al37Ga120H18N120O87P9", "method": "Quenched from the melt with the learned potential PET-MAD, and partly relaxed in r²SCAN with the channel's inner planes held. The barriers use this stack's line-up, HSE06 edges for the channel, and dielectric-dependent PBE0 edges for the vibrating glass. The channel is two mirrored halves, whose backs are capped with hydrogen and face each other across a gap.", "check_against_measurements": {"summary": "Barriers for holes were compared with 18 photoemission values from three groups, mostly of simple oxides on GaN. A change of insulator within one group's values was 0.63 eV off, against 1.03 eV for predicting no change, but among the metal oxides alone it was hardly better than predicting no change. Barriers for electrons failed the same check (1.6 eV off, no better than no change), and oxynitrides, the interface's own dipole and the other properties are unchecked.", "properties": {"barrier for holes": {"bar": "missed, with an error in a change of 0.63 eV, where 0.5 was allowed and predicting no change gives 1.03", "least_change_taken_as_resolved": "0.65 eV"}}, "failed": {"barrier for electrons": "an error in a change of 1.63 eV, against a bar of 0.50 and 1.60 for predicting no change"}}, "known_limit": "Against 12 measured cases on GaN and SiC, ten of this method's conduction edges were within about 0.8 eV, as often high as low. MgO's was about 3 eV too low, and that of an oxide of Al and Ti 1.5 eV too high. So a change in the barrier for electrons between insulators was no better than predicting none.", "caveats": ["By our own rule, a cell is partly crystallised if its cations' strongest Bragg peak is over half a perfect crystal's. Glassy ones have 0.15 to 0.4 of it, and some lie between.", "The hybrid's gaps of these glasses can miss those of real films by about 2 eV either way. Silica's is 9.9 eV against a measured 8.9 (Afanas'ev and Stesmans, 2000), and MgO's barriers on GaN are 2.3 eV for holes and 0.1 for electrons, against a measured 1.2 and 2.8 (Supardan and colleagues, 2019)."], "against_photoemission": "This very pair wasn't compared. In the check's Al₂O₃ on GaN, the insulator's conduction edge over the channel's valence edge is 0.13 eV above the median of 3 series of measurements (whose values span 0.8 eV), and the barrier for holes is within 0.1 eV of the median of 2 series of measurements (whose values span 0.8 eV). This design may miss by another amount.", "quench_ps": 13.8, "partly_crystallised": false, "strongest_bragg_peak_of_the_cations": 0.188, "barriers_ev": {"electrons": 3.408, "holes": 1.555}, "r2scan_gap_at_one_k_point_ev": 1.746, "largest_force_left_ev_angstrom": 0.097, "structure_from_learned_potential": {"lattice_angstrom": [[9.567, 5.524, 0.0], [-9.567, 5.524, 0.0], [0.0, 0.0, 47.3]], "sites_fractional": [["Ga", 0.9944, 0.4948, 0.5931], ["Ga", 0.1642, 0.8333, 0.5923], ["Ga", 0.002, 0.0005, 0.5892], ["Ga", 0.1697, 0.3385, 0.5922], ["Ga", 0.3373, 0.6759, 0.5951], ["Ga", 0.3416, 0.1719, 0.5959], ["Ga", 0.5, 0.5025, 0.5935], ["Ga", 0.6645, 0.8303, 0.5913], ["Ga", 0.5053, 0.9996, 0.5933], ["Ga", 0.6661, 0.3324, 0.5963], ["Ga", 0.8318, 0.6688, 0.5906], ["Ga", 0.8367, 0.1652, 0.5913], ["N", 0.1635, 0.6647, 0.5812], ["N", 0.3354, 0.0017, 0.5816], ["N", 0.1728, 0.1701, 0.5809], ["N", 0.3325, 0.5071, 0.5799], ["N", 0.4996, 0.8339, 0.5784], ["N", 0.5036, 0.3346, 0.5801], ["N", 0.6647, 0.6642, 0.5785], ["N", 0.835, 0.9991, 0.5777], ["N", 0.6701, 0.1692, 0.5805], ["N", 0.83, 0.499, 0.5803], ["N", 0.0008, 0.8339, 0.5773], ["N", 0.0026, 0.3328, 0.5785], ["Ga", 0.1666, 0.6659, 0.539], ["Ga", 0.3339, 0.001, 0.5391], ["Ga", 0.1688, 0.168, 0.5385], ["Ga", 0.3337, 0.5019, 0.5386], ["Ga", 0.4994, 0.833, 0.5379], ["Ga", 0.501, 0.3336, 0.539], ["Ga", 0.6658, 0.6659, 0.5377], ["Ga", 0.833, 0.9997, 0.5372], ["Ga", 0.6669, 0.1675, 0.5388], ["Ga", 0.8322, 0.4989, 0.5387], ["Ga", 0.0001, 0.8329, 0.537], ["Ga", 0.0007, 0.3333, 0.5378], ["N", 0.0, 0.5, 0.5247], ["N", 0.1667, 0.8333, 0.5247], ["N", 0.0, 0.0, 0.5247], ["N", 0.1667, 0.3333, 0.5247], ["N", 0.3333, 0.6667, 0.5247], ["N", 0.3333, 0.1667, 0.5247], ["N", 0.5, 0.5, 0.5247], ["N", 0.6667, 0.8333, 0.5247], ["N", 0.5, 0.0, 0.5247], ["N", 0.6667, 0.3333, 0.5247], ["N", 0.8333, 0.6667, 0.5247], ["N", 0.8333, 0.1667, 0.5247], ["Ga", 0.0, 0.5, 0.4834], ["Ga", 0.1667, 0.8333, 0.4834], ["Ga", 0.0, 0.0, 0.4834], ["Ga", 0.1667, 0.3333, 0.4834], ["Ga", 0.3333, 0.6667, 0.4834], ["Ga", 0.3333, 0.1667, 0.4834], ["Ga", 0.5, 0.5, 0.4834], ["Ga", 0.6667, 0.8333, 0.4834], ["Ga", 0.5, 0.0, 0.4834], ["Ga", 0.6667, 0.3333, 0.4834], ["Ga", 0.8333, 0.6667, 0.4834], ["Ga", 0.8333, 0.1667, 0.4834], ["N", 0.1667, 0.6667, 0.4698], ["N", 0.3333, 1.0, 0.4698], ["N", 0.1667, 0.1667, 0.4698], ["N", 0.3333, 0.5, 0.4698], ["N", 0.5, 0.8333, 0.4698], ["N", 0.5, 0.3333, 0.4698], ["N", 0.6667, 0.6667, 0.4698], ["N", 0.8333, 1.0, 0.4698], ["N", 0.6667, 0.1667, 0.4698], ["N", 0.8333, 0.5, 0.4698], ["N", 0.0, 0.8333, 0.4698], ["N", 1.0, 0.3333, 0.4698], ["Ga", 0.1667, 0.6667, 0.4285], ["Ga", 0.3333, 1.0, 0.4285], ["Ga", 0.1667, 0.1667, 0.4285], ["Ga", 0.3333, 0.5, 0.4285], ["Ga", 0.5, 0.8333, 0.4285], ["Ga", 0.5, 0.3333, 0.4285], ["Ga", 0.6667, 0.6667, 0.4285], ["Ga", 0.8333, 1.0, 0.4285], ["Ga", 0.6667, 0.1667, 0.4285], ["Ga", 0.8333, 0.5, 0.4285], ["Ga", 0.0, 0.8333, 0.4285], ["Ga", 1.0, 0.3333, 0.4285], ["N", 0.0, 0.5, 0.4149], ["N", 0.1667, 0.8333, 0.4149], ["N", 0.0, 0.0, 0.4149], ["N", 0.1667, 0.3333, 0.4149], ["N", 0.3333, 0.6667, 0.4149], ["N", 0.3333, 0.1667, 0.4149], ["N", 0.5, 0.5, 0.4149], ["N", 0.6667, 0.8333, 0.4149], ["N", 0.5, 0.0, 0.4149], ["N", 0.6667, 0.3333, 0.4149], ["N", 0.8333, 0.6667, 0.4149], ["N", 0.8333, 0.1667, 0.4149], ["Ga", 0.0, 0.5, 0.3735], ["Ga", 0.1667, 0.8333, 0.3735], ["Ga", 0.0, 0.0, 0.3735], ["Ga", 0.1667, 0.3333, 0.3735], ["Ga", 0.3333, 0.6667, 0.3735], ["Ga", 0.3333, 0.1667, 0.3735], ["Ga", 0.5, 0.5, 0.3735], ["Ga", 0.6667, 0.8333, 0.3735], ["Ga", 0.5, 0.0, 0.3735], ["Ga", 0.6667, 0.3333, 0.3735], ["Ga", 0.8333, 0.6667, 0.3735], ["Ga", 0.8333, 0.1667, 0.3735], ["N", 0.1667, 0.6667, 0.36], ["N", 0.3333, 1.0, 0.36], ["N", 0.1667, 0.1667, 0.36], ["N", 0.3333, 0.5, 0.36], ["N", 0.5, 0.8333, 0.36], ["N", 0.5, 0.3333, 0.36], ["N", 0.6667, 0.6667, 0.36], ["N", 0.8333, 1.0, 0.36], ["N", 0.6667, 0.1667, 0.36], ["N", 0.8333, 0.5, 0.36], ["N", 0.0, 0.8333, 0.36], ["N", 1.0, 0.3333, 0.36], ["H", 0.3333, 1.0, 0.3385], ["H", 0.1667, 0.1667, 0.3385], ["H", 0.3333, 0.5, 0.3385], ["H", 0.5, 0.8333, 0.3385], ["H", 0.6667, 0.6667, 0.3385], ["H", 0.6667, 0.1667, 0.3385], ["H", 0.8333, 0.5, 0.3385], ["H", 0.0, 0.8333, 0.3385], ["H", 1.0, 0.3333, 0.3385], ["Ga", 0.9999, 0.4964, 0.9987], ["Ga", 0.1586, 0.8315, 0.0003], ["Ga", 0.9993, 0.0073, 0.9992], ["Ga", 0.1659, 0.3337, 0.9999], ["Ga", 0.3311, 0.6659, 0.0019], ["Ga", 0.3342, 0.1697, 0.0049], ["Ga", 0.5001, 0.5062, 0.9995], ["Ga", 0.6665, 0.837, 0.0031], ["Ga", 0.4953, 0.9972, 0.001], ["Ga", 0.6725, 0.3366, 0.9967], ["Ga", 0.834, 0.6705, 0.9992], ["Ga", 0.8295, 0.1646, 0.0009], ["N", 0.1637, 0.6669, 0.0136], ["N", 0.3294, 0.9996, 0.013], ["N", 0.1699, 0.17, 0.0146], ["N", 0.3328, 0.5006, 0.0141], ["N", 0.4968, 0.8326, 0.015], ["N", 0.5034, 0.3379, 0.0112], ["N", 0.6673, 0.6681, 0.0138], ["N", 0.8329, 0.0017, 0.0148], ["N", 0.6605, 0.1659, 0.0138], ["N", 0.8355, 0.5049, 0.0128], ["N", 0.998, 0.8388, 0.0131], ["N", 0.9989, 0.3282, 0.0142], ["Ga", 0.1655, 0.6658, 0.0548], ["Ga", 0.3328, 0.9988, 0.0554], ["Ga", 0.1659, 0.1671, 0.0556], ["Ga", 0.3332, 0.4997, 0.0551], ["Ga", 0.4996, 0.8331, 0.0558], ["Ga", 0.5027, 0.3355, 0.0545], ["Ga", 0.6674, 0.6667, 0.055], ["Ga", 0.834, 0.001, 0.0554], ["Ga", 0.6662, 0.1671, 0.0547], ["Ga", 0.8341, 0.5008, 0.054], ["Ga", 0.9992, 0.834, 0.0545], ["Ga", 0.9999, 0.3327, 0.0549], ["N", 0.0, 0.5, 0.0684], ["N", 0.1667, 0.8333, 0.0684], ["N", 0.0, 0.0, 0.0684], ["N", 0.1667, 0.3333, 0.0684], ["N", 0.3333, 0.6667, 0.0684], ["N", 0.3333, 0.1667, 0.0684], ["N", 0.5, 0.5, 0.0684], ["N", 0.6667, 0.8333, 0.0684], ["N", 0.5, 0.0, 0.0684], ["N", 0.6667, 0.3333, 0.0684], ["N", 0.8333, 0.6667, 0.0684], ["N", 0.8333, 0.1667, 0.0684], ["Ga", 0.0, 0.5, 0.1098], ["Ga", 0.1667, 0.8333, 0.1098], ["Ga", 0.0, 0.0, 0.1098], ["Ga", 0.1667, 0.3333, 0.1098], ["Ga", 0.3333, 0.6667, 0.1098], ["Ga", 0.3333, 0.1667, 0.1098], ["Ga", 0.5, 0.5, 0.1098], ["Ga", 0.6667, 0.8333, 0.1098], ["Ga", 0.5, 0.0, 0.1098], ["Ga", 0.6667, 0.3333, 0.1098], ["Ga", 0.8333, 0.6667, 0.1098], ["Ga", 0.8333, 0.1667, 0.1098], ["N", 0.1667, 0.6667, 0.1234], ["N", 0.3333, 1.0, 0.1234], ["N", 0.1667, 0.1667, 0.1234], ["N", 0.3333, 0.5, 0.1234], ["N", 0.5, 0.8333, 0.1234], ["N", 0.5, 0.3333, 0.1234], ["N", 0.6667, 0.6667, 0.1234], ["N", 0.8333, 1.0, 0.1234], ["N", 0.6667, 0.1667, 0.1234], ["N", 0.8333, 0.5, 0.1234], ["N", 0.0, 0.8333, 0.1234], ["N", 1.0, 0.3333, 0.1234], ["Ga", 0.1667, 0.6667, 0.1647], ["Ga", 0.3333, 1.0, 0.1647], ["Ga", 0.1667, 0.1667, 0.1647], ["Ga", 0.3333, 0.5, 0.1647], ["Ga", 0.5, 0.8333, 0.1647], ["Ga", 0.5, 0.3333, 0.1647], ["Ga", 0.6667, 0.6667, 0.1647], ["Ga", 0.8333, 1.0, 0.1647], ["Ga", 0.6667, 0.1667, 0.1647], ["Ga", 0.8333, 0.5, 0.1647], ["Ga", 0.0, 0.8333, 0.1647], ["Ga", 1.0, 0.3333, 0.1647], ["N", 0.0, 0.5, 0.1783], ["N", 0.1667, 0.8333, 0.1783], ["N", 0.0, 0.0, 0.1783], ["N", 0.1667, 0.3333, 0.1783], ["N", 0.3333, 0.6667, 0.1783], ["N", 0.3333, 0.1667, 0.1783], ["N", 0.5, 0.5, 0.1783], ["N", 0.6667, 0.8333, 0.1783], ["N", 0.5, 0.0, 0.1783], ["N", 0.6667, 0.3333, 0.1783], ["N", 0.8333, 0.6667, 0.1783], ["N", 0.8333, 0.1667, 0.1783], ["Ga", 0.0, 0.5, 0.2196], ["Ga", 0.1667, 0.8333, 0.2196], ["Ga", 0.0, 0.0, 0.2196], ["Ga", 0.1667, 0.3333, 0.2196], ["Ga", 0.3333, 0.6667, 0.2196], ["Ga", 0.3333, 0.1667, 0.2196], ["Ga", 0.5, 0.5, 0.2196], ["Ga", 0.6667, 0.8333, 0.2196], ["Ga", 0.5, 0.0, 0.2196], ["Ga", 0.6667, 0.3333, 0.2196], ["Ga", 0.8333, 0.6667, 0.2196], ["Ga", 0.8333, 0.1667, 0.2196], ["N", 0.1667, 0.6667, 0.2332], ["N", 0.3333, 1.0, 0.2332], ["N", 0.1667, 0.1667, 0.2332], ["N", 0.3333, 0.5, 0.2332], ["N", 0.5, 0.8333, 0.2332], ["N", 0.5, 0.3333, 0.2332], ["N", 0.6667, 0.6667, 0.2332], ["N", 0.8333, 1.0, 0.2332], ["N", 0.6667, 0.1667, 0.2332], ["N", 0.8333, 0.5, 0.2332], ["N", 0.0, 0.8333, 0.2332], ["N", 1.0, 0.3333, 0.2332], ["H", 0.3333, 1.0, 0.2547], ["H", 0.1667, 0.1667, 0.2547], ["H", 0.3333, 0.5, 0.2547], ["H", 0.5, 0.8333, 0.2547], ["H", 0.6667, 0.6667, 0.2547], ["H", 0.6667, 0.1667, 0.2547], ["H", 0.8333, 0.5, 0.2547], ["H", 0.0, 0.8333, 0.2547], ["H", 1.0, 0.3333, 0.2547], ["Al", 0.6038, 0.2776, 0.7176], ["Al", 0.3254, 0.6614, 0.7946], ["O", 0.1882, 0.0602, 0.7023], ["O", 0.1572, 0.7999, 0.7051], ["O", 0.7031, 0.3451, 0.9596], ["O", 0.8439, 0.6648, 0.718], ["O", 0.5192, 0.8462, 0.6731], ["O", 0.096, 0.0741, 0.8527], ["O", 0.8249, 0.9504, 0.6777], ["O", 0.8519, 0.9802, 0.8813], ["O", 0.7857, 0.3494, 0.729], ["O", 0.9721, 0.629, 0.9196], ["O", 0.8773, 0.2818, 0.9135], ["O", 0.1663, 0.5591, 0.8204], ["O", 0.6143, 0.8718, 0.8618], ["O", 0.9835, 0.3998, 0.7631], ["O", 0.8319, 0.7127, 0.9602], ["O", 0.6673, 0.852, 0.9638], ["Al", 0.8416, 0.3254, 0.9475], ["P", 0.9846, 0.8288, 0.6412], ["Al", 0.3389, 0.5179, 0.9461], ["O", 0.4671, 0.5635, 0.7419], ["Al", 0.9989, 0.9965, 0.6946], ["O", 0.0169, 0.5737, 0.7271], ["Al", 0.1723, 0.7125, 0.831], ["O", 0.3698, 0.3351, 0.6803], ["O", 0.3433, 0.7388, 0.6325], ["O", 0.783, 0.9933, 0.7684], ["O", 0.1224, 0.1992, 0.9054], ["O", 0.6677, 0.3933, 0.6841], ["Al", 0.299, 0.9811, 0.698], ["O", 0.8523, 0.7055, 0.6295], ["Al", 0.188, 0.4082, 0.8225], ["O", 0.5259, 0.1785, 0.7489], ["P", 0.4321, 0.032, 0.7597], ["Al", 0.6315, 0.9316, 0.7882], ["Al", 0.6833, 0.5537, 0.7], ["O", 0.1574, 0.7413, 0.867], ["O", 0.242, 0.6624, 0.7607], ["Al", 0.9863, 0.6811, 0.6969], ["O", 0.0659, 0.1839, 0.6878], ["O", 0.2202, 0.3499, 0.9621], ["O", 0.4713, 0.1535, 0.6926], ["Al", 0.1449, 0.9172, 0.7894], ["O", 0.2603, 0.0342, 0.8946], ["O", 0.3948, 0.2955, 0.8957], ["O", 0.1, 0.7939, 0.8144], ["Al", 0.9996, 0.3109, 0.6453], ["O", 0.068, 0.2318, 0.8161], ["O", 0.1532, 0.818, 0.961], ["Al", 0.0265, 0.027, 0.8888], ["O", 0.0157, 0.0676, 0.9637], ["O", 0.4895, 0.1468, 0.9177], ["O", 0.0651, 0.8094, 0.7588], ["O", 0.337, 0.911, 0.6669], ["Al", 0.2713, 0.3581, 0.8878], ["O", 0.9257, 0.9638, 0.7298], ["Al", 0.8268, 0.9809, 0.642], ["O", 0.8515, 0.5319, 0.7672], ["O", 0.5124, 0.4458, 0.7785], ["Al", 0.7858, 0.0236, 0.8486], ["O", 0.8422, 0.1344, 0.7246], ["Al", 0.6422, 0.9874, 0.9495], ["Al", 0.8229, 0.4109, 0.6586], ["Al", 0.0746, 0.6182, 0.8948], ["O", 0.2662, 0.7765, 0.9128], ["O", 0.1197, 0.8411, 0.6304], ["O", 0.9976, 0.4468, 0.9627], ["Al", 0.9839, 0.2669, 0.7062], ["O", 0.4694, 0.4983, 0.6305], ["O", 0.5187, 0.7405, 0.7906], ["Al", 0.6842, 0.8714, 0.8947], ["O", 0.3588, 0.8002, 0.8215], ["O", 0.3435, 0.9375, 0.7344], ["O", 0.2971, 0.1614, 0.9416], ["O", 0.9465, 0.4218, 0.629], ["Al", 0.504, 0.9094, 0.8418], ["O", 0.3059, 0.4917, 0.9113], ["Al", 0.5061, 0.2698, 0.6623], ["P", 0.04, 0.0847, 0.8233], ["P", 0.862, 0.3044, 0.8818], ["O", 0.6791, 0.8483, 0.6285], ["O", 0.5164, 0.9686, 0.7704], ["O", 0.9208, 0.323, 0.6771], ["P", 0.4313, 0.8703, 0.6514], ["O", 0.1675, 0.3417, 0.6335], ["O", 0.5777, 0.4252, 0.7281], ["Al", 0.2813, 0.8919, 0.8855], ["O", 0.8805, 0.9888, 0.8237], ["Al", 0.581, 0.1022, 0.8939], ["O", 0.3633, 0.2138, 0.6347], ["O", 0.4502, 0.9835, 0.8694], ["Al", 0.877, 0.6984, 0.7555], ["O", 0.3262, 0.2907, 0.7401], ["O", 0.145, 0.373, 0.7243], ["O", 0.0082, 0.9044, 0.9143], ["Al", 0.5782, 0.6367, 0.774], ["O", 0.5098, 0.5579, 0.9612], ["O", 0.3182, 0.6578, 0.962], ["Al", 0.6481, 0.815, 0.6879], ["O", 0.6599, 0.3207, 0.6361], ["O", 0.4689, 0.9459, 0.9618], ["O", 0.9819, 0.9668, 0.6305], ["Al", 0.146, 0.1865, 0.9423], ["Al", 0.3309, 0.3577, 0.6458], ["O", 0.9871, 0.8439, 0.6735], ["O", 0.7804, 0.1465, 0.9626], ["Al", 0.2995, 0.8001, 0.9485], ["Al", 0.9887, 0.7737, 0.9366], ["O", 0.9733, 0.4576, 0.8755], ["P", 0.4602, 0.4228, 0.7479], ["O", 0.6543, 0.0159, 0.821], ["O", 0.6339, 0.9919, 0.9125], ["O", 0.2637, 0.4043, 0.8537], ["P", 0.8034, 0.9901, 0.7366], ["O", 0.88, 0.1492, 0.6295], ["O", 0.267, 0.4734, 0.7868], ["O", 0.1006, 0.0406, 0.7992], ["O", 0.5259, 0.9963, 0.6318], ["O", 0.6658, 0.8757, 0.7237], ["Al", 0.168, 0.4681, 0.7561], ["Al", 0.6716, 0.7042, 0.9476], ["P", 0.9029, 0.4584, 0.7475], ["O", 0.6508, 0.7289, 0.9134], ["O", 0.3272, 0.0215, 0.7817], ["O", 0.6235, 0.6512, 0.6853], ["O", 0.9207, 0.5803, 0.6684], ["O", 0.8773, 0.2066, 0.8611], ["Al", 0.1748, 0.7543, 0.7402], ["Al", 0.2372, 0.246, 0.7061], ["O", 0.7539, 0.7236, 0.7712], ["P", 0.3626, 0.1653, 0.9123], ["O", 0.7053, 0.2623, 0.8787]]}, "structure_after_r2scan": {"lattice_angstrom": [[9.567, 5.524, 0.0], [-9.567, 5.524, 0.0], [0.0, 0.0, 47.3]], "sites_fractional": [["Ga", 0.9963, 0.4941, 0.5933], ["Ga", 0.1663, 0.8326, 0.5922], ["Ga", 0.0041, 0.9995, 0.5894], ["Ga", 0.172, 0.3377, 0.5923], ["Ga", 0.3398, 0.6752, 0.595], ["Ga", 0.3438, 0.1704, 0.5955], ["Ga", 0.5024, 0.5021, 0.5933], ["Ga", 0.6672, 0.8307, 0.5915], ["Ga", 0.5071, 0.9988, 0.5933], ["Ga", 0.668, 0.3318, 0.5966], ["Ga", 0.8339, 0.6684, 0.591], ["Ga", 0.839, 0.1645, 0.5915], ["N", 0.1657, 0.6642, 0.5812], ["N", 0.3374, 0.0005, 0.5813], ["N", 0.1746, 0.1692, 0.5808], ["N", 0.3342, 0.5065, 0.5798], ["N", 0.502, 0.8335, 0.5784], ["N", 0.5059, 0.3341, 0.58], ["N", 0.6673, 0.6646, 0.5786], ["N", 0.8378, 0.9994, 0.5777], ["N", 0.6722, 0.1685, 0.5807], ["N", 0.832, 0.4987, 0.5805], ["N", 0.0026, 0.8333, 0.5773], ["N", 0.0046, 0.3323, 0.5786], ["Ga", 0.1668, 0.6658, 0.5391], ["Ga", 0.3343, 0.0009, 0.5391], ["Ga", 0.169, 0.1679, 0.5386], ["Ga", 0.3338, 0.5019, 0.5387], ["Ga", 0.4998, 0.833, 0.538], ["Ga", 0.5015, 0.3337, 0.539], ["Ga", 0.6662, 0.666, 0.5379], ["Ga", 0.8333, 0.9998, 0.5373], ["Ga", 0.6672, 0.1676, 0.5389], ["Ga", 0.8322, 0.4988, 0.5389], ["Ga", 0.0001, 0.8329, 0.537], ["Ga", 0.0009, 0.3332, 0.5379], ["N", 0.0, 0.5, 0.5247], ["N", 0.1667, 0.8333, 0.5247], ["N", 0.0, 0.0, 0.5247], ["N", 0.1667, 0.3333, 0.5247], ["N", 0.3333, 0.6667, 0.5247], ["N", 0.3333, 0.1667, 0.5247], ["N", 0.5, 0.5, 0.5247], ["N", 0.6667, 0.8333, 0.5247], ["N", 0.5, 0.0, 0.5247], ["N", 0.6667, 0.3333, 0.5247], ["N", 0.8333, 0.6667, 0.5247], ["N", 0.8333, 0.1667, 0.5247], ["Ga", 0.0, 0.5, 0.4834], ["Ga", 0.1667, 0.8333, 0.4834], ["Ga", 0.0, 0.0, 0.4834], ["Ga", 0.1667, 0.3333, 0.4834], ["Ga", 0.3333, 0.6667, 0.4834], ["Ga", 0.3333, 0.1667, 0.4834], ["Ga", 0.5, 0.5, 0.4834], ["Ga", 0.6667, 0.8333, 0.4834], ["Ga", 0.5, 0.0, 0.4834], ["Ga", 0.6667, 0.3333, 0.4834], ["Ga", 0.8333, 0.6667, 0.4834], ["Ga", 0.8333, 0.1667, 0.4834], ["N", 0.1667, 0.6667, 0.4698], ["N", 0.3333, 1.0, 0.4698], ["N", 0.1667, 0.1667, 0.4698], ["N", 0.3333, 0.5, 0.4698], ["N", 0.5, 0.8333, 0.4698], ["N", 0.5, 0.3333, 0.4698], ["N", 0.6667, 0.6667, 0.4698], ["N", 0.8333, 1.0, 0.4698], ["N", 0.6667, 0.1667, 0.4698], ["N", 0.8333, 0.5, 0.4698], ["N", 0.0, 0.8333, 0.4698], ["N", 1.0, 0.3333, 0.4698], ["Ga", 0.1667, 0.6667, 0.4285], ["Ga", 0.3333, 1.0, 0.4285], ["Ga", 0.1667, 0.1667, 0.4285], ["Ga", 0.3333, 0.5, 0.4285], ["Ga", 0.5, 0.8333, 0.4285], ["Ga", 0.5, 0.3333, 0.4285], ["Ga", 0.6667, 0.6667, 0.4285], ["Ga", 0.8333, 1.0, 0.4285], ["Ga", 0.6667, 0.1667, 0.4285], ["Ga", 0.8333, 0.5, 0.4285], ["Ga", 0.0, 0.8333, 0.4285], ["Ga", 1.0, 0.3333, 0.4285], ["N", 0.0, 0.5, 0.4149], ["N", 0.1667, 0.8333, 0.4149], ["N", 0.0, 0.0, 0.4149], ["N", 0.1667, 0.3333, 0.4149], ["N", 0.3333, 0.6667, 0.4149], ["N", 0.3333, 0.1667, 0.4149], ["N", 0.5, 0.5, 0.4149], ["N", 0.6667, 0.8333, 0.4149], ["N", 0.5, 0.0, 0.4149], ["N", 0.6667, 0.3333, 0.4149], ["N", 0.8333, 0.6667, 0.4149], ["N", 0.8333, 0.1667, 0.4149], ["Ga", 0.0, 0.5, 0.3735], ["Ga", 0.1667, 0.8333, 0.3735], ["Ga", 0.0, 0.0, 0.3735], ["Ga", 0.1667, 0.3333, 0.3735], ["Ga", 0.3333, 0.6667, 0.3735], ["Ga", 0.3333, 0.1667, 0.3735], ["Ga", 0.5, 0.5, 0.3735], ["Ga", 0.6667, 0.8333, 0.3735], ["Ga", 0.5, 0.0, 0.3735], ["Ga", 0.6667, 0.3333, 0.3735], ["Ga", 0.8333, 0.6667, 0.3735], ["Ga", 0.8333, 0.1667, 0.3735], ["N", 0.1667, 0.6667, 0.36], ["N", 0.3333, 1.0, 0.36], ["N", 0.1667, 0.1667, 0.36], ["N", 0.3333, 0.5, 0.36], ["N", 0.5, 0.8333, 0.36], ["N", 0.5, 0.3333, 0.36], ["N", 0.6667, 0.6667, 0.36], ["N", 0.8333, 1.0, 0.36], ["N", 0.6667, 0.1667, 0.36], ["N", 0.8333, 0.5, 0.36], ["N", 0.0, 0.8333, 0.36], ["N", 1.0, 0.3333, 0.36], ["H", 0.3333, 1.0, 0.3385], ["H", 0.1667, 0.1667, 0.3385], ["H", 0.3333, 0.5, 0.3385], ["H", 0.5, 0.8333, 0.3385], ["H", 0.6667, 0.6667, 0.3385], ["H", 0.6667, 0.1667, 0.3385], ["H", 0.8333, 0.5, 0.3385], ["H", 0.0, 0.8333, 0.3385], ["H", 1.0, 0.3333, 0.3385], ["Ga", 0.9975, 0.4942, 0.9985], ["Ga", 0.1562, 0.8294, 0.0001], ["Ga", 0.9975, 0.0054, 0.9993], ["Ga", 0.1636, 0.3315, 0.0], ["Ga", 0.3294, 0.664, 0.0017], ["Ga", 0.3319, 0.1679, 0.0038], ["Ga", 0.4976, 0.504, 0.9995], ["Ga", 0.6647, 0.8352, 0.0029], ["Ga", 0.493, 0.9954, 0.0007], ["Ga", 0.6703, 0.3347, 0.9968], ["Ga", 0.8317, 0.6689, 0.9991], ["Ga", 0.8275, 0.1626, 0.0006], ["N", 0.162, 0.6651, 0.0135], ["N", 0.3274, 0.9981, 0.0128], ["N", 0.1683, 0.1684, 0.0145], ["N", 0.3308, 0.4988, 0.0142], ["N", 0.4952, 0.8312, 0.0149], ["N", 0.5012, 0.3361, 0.0112], ["N", 0.6652, 0.6665, 0.0137], ["N", 0.8311, 0.0001, 0.0147], ["N", 0.6586, 0.1639, 0.0138], ["N", 0.8338, 0.5036, 0.0127], ["N", 0.9959, 0.8367, 0.0131], ["N", 0.9967, 0.3263, 0.0141], ["Ga", 0.1652, 0.6656, 0.0547], ["Ga", 0.3326, 0.9989, 0.0551], ["Ga", 0.1659, 0.1671, 0.0554], ["Ga", 0.3329, 0.4996, 0.055], ["Ga", 0.4994, 0.833, 0.0556], ["Ga", 0.5021, 0.3349, 0.0543], ["Ga", 0.6671, 0.6666, 0.0549], ["Ga", 0.8337, 0.001, 0.0553], ["Ga", 0.6659, 0.1669, 0.0546], ["Ga", 0.8339, 0.5008, 0.0539], ["Ga", 0.9989, 0.8337, 0.0544], ["Ga", 0.9996, 0.3324, 0.0548], ["N", 0.0, 0.5, 0.0684], ["N", 0.1667, 0.8333, 0.0684], ["N", 0.0, 0.0, 0.0684], ["N", 0.1667, 0.3333, 0.0684], ["N", 0.3333, 0.6667, 0.0684], ["N", 0.3333, 0.1667, 0.0684], ["N", 0.5, 0.5, 0.0684], ["N", 0.6667, 0.8333, 0.0684], ["N", 0.5, 0.0, 0.0684], ["N", 0.6667, 0.3333, 0.0684], ["N", 0.8333, 0.6667, 0.0684], ["N", 0.8333, 0.1667, 0.0684], ["Ga", 0.0, 0.5, 0.1098], ["Ga", 0.1667, 0.8333, 0.1098], ["Ga", 0.0, 0.0, 0.1098], ["Ga", 0.1667, 0.3333, 0.1098], ["Ga", 0.3333, 0.6667, 0.1098], ["Ga", 0.3333, 0.1667, 0.1098], ["Ga", 0.5, 0.5, 0.1098], ["Ga", 0.6667, 0.8333, 0.1098], ["Ga", 0.5, 0.0, 0.1098], ["Ga", 0.6667, 0.3333, 0.1098], ["Ga", 0.8333, 0.6667, 0.1098], ["Ga", 0.8333, 0.1667, 0.1098], ["N", 0.1667, 0.6667, 0.1234], ["N", 0.3333, 1.0, 0.1234], ["N", 0.1667, 0.1667, 0.1234], ["N", 0.3333, 0.5, 0.1234], ["N", 0.5, 0.8333, 0.1234], ["N", 0.5, 0.3333, 0.1234], ["N", 0.6667, 0.6667, 0.1234], ["N", 0.8333, 1.0, 0.1234], ["N", 0.6667, 0.1667, 0.1234], ["N", 0.8333, 0.5, 0.1234], ["N", 0.0, 0.8333, 0.1234], ["N", 1.0, 0.3333, 0.1234], ["Ga", 0.1667, 0.6667, 0.1647], ["Ga", 0.3333, 1.0, 0.1647], ["Ga", 0.1667, 0.1667, 0.1647], ["Ga", 0.3333, 0.5, 0.1647], ["Ga", 0.5, 0.8333, 0.1647], ["Ga", 0.5, 0.3333, 0.1647], ["Ga", 0.6667, 0.6667, 0.1647], ["Ga", 0.8333, 1.0, 0.1647], ["Ga", 0.6667, 0.1667, 0.1647], ["Ga", 0.8333, 0.5, 0.1647], ["Ga", 0.0, 0.8333, 0.1647], ["Ga", 1.0, 0.3333, 0.1647], ["N", 0.0, 0.5, 0.1783], ["N", 0.1667, 0.8333, 0.1783], ["N", 0.0, 0.0, 0.1783], ["N", 0.1667, 0.3333, 0.1783], ["N", 0.3333, 0.6667, 0.1783], ["N", 0.3333, 0.1667, 0.1783], ["N", 0.5, 0.5, 0.1783], ["N", 0.6667, 0.8333, 0.1783], ["N", 0.5, 0.0, 0.1783], ["N", 0.6667, 0.3333, 0.1783], ["N", 0.8333, 0.6667, 0.1783], ["N", 0.8333, 0.1667, 0.1783], ["Ga", 0.0, 0.5, 0.2196], ["Ga", 0.1667, 0.8333, 0.2196], ["Ga", 0.0, 0.0, 0.2196], ["Ga", 0.1667, 0.3333, 0.2196], ["Ga", 0.3333, 0.6667, 0.2196], ["Ga", 0.3333, 0.1667, 0.2196], ["Ga", 0.5, 0.5, 0.2196], ["Ga", 0.6667, 0.8333, 0.2196], ["Ga", 0.5, 0.0, 0.2196], ["Ga", 0.6667, 0.3333, 0.2196], ["Ga", 0.8333, 0.6667, 0.2196], ["Ga", 0.8333, 0.1667, 0.2196], ["N", 0.1667, 0.6667, 0.2332], ["N", 0.3333, 1.0, 0.2332], ["N", 0.1667, 0.1667, 0.2332], ["N", 0.3333, 0.5, 0.2332], ["N", 0.5, 0.8333, 0.2332], ["N", 0.5, 0.3333, 0.2332], ["N", 0.6667, 0.6667, 0.2332], ["N", 0.8333, 1.0, 0.2332], ["N", 0.6667, 0.1667, 0.2332], ["N", 0.8333, 0.5, 0.2332], ["N", 0.0, 0.8333, 0.2332], ["N", 1.0, 0.3333, 0.2332], ["H", 0.3333, 1.0, 0.2547], ["H", 0.1667, 0.1667, 0.2547], ["H", 0.3333, 0.5, 0.2547], ["H", 0.5, 0.8333, 0.2547], ["H", 0.6667, 0.6667, 0.2547], ["H", 0.6667, 0.1667, 0.2547], ["H", 0.8333, 0.5, 0.2547], ["H", 0.0, 0.8333, 0.2547], ["H", 1.0, 0.3333, 0.2547], ["Al", 0.606, 0.2746, 0.7185], ["Al", 0.3276, 0.6585, 0.7958], ["O", 0.1961, 0.0497, 0.7019], ["O", 0.1619, 0.7899, 0.7056], ["O", 0.6979, 0.3409, 0.9595], ["O", 0.8477, 0.6614, 0.718], ["O", 0.529, 0.8459, 0.673], ["O", 0.0937, 0.065, 0.8531], ["O", 0.8343, 0.9511, 0.678], ["O", 0.8487, 0.9761, 0.8816], ["O", 0.7845, 0.3426, 0.7312], ["O", 0.9654, 0.6226, 0.9197], ["O", 0.8693, 0.2756, 0.9134], ["O", 0.1684, 0.5522, 0.8225], ["O", 0.6115, 0.8661, 0.8617], ["O", 0.9783, 0.4, 0.7674], ["O", 0.8271, 0.7084, 0.9601], ["O", 0.663, 0.8473, 0.9636], ["Al", 0.8355, 0.3202, 0.9473], ["P", 0.9907, 0.8275, 0.6416], ["Al", 0.3337, 0.5123, 0.9461], ["O", 0.4728, 0.5675, 0.741], ["Al", 0.0055, 0.9921, 0.6955], ["O", 0.0149, 0.5678, 0.7292], ["Al", 0.1687, 0.7039, 0.8314], ["O", 0.3824, 0.3284, 0.6792], ["O", 0.3513, 0.7341, 0.6328], ["O", 0.788, 0.9923, 0.7687], ["O", 0.1219, 0.1931, 0.9056], ["O", 0.6736, 0.3894, 0.6847], ["Al", 0.3057, 0.9707, 0.6985], ["O", 0.8589, 0.7034, 0.6298], ["Al", 0.1917, 0.4029, 0.823], ["O", 0.5176, 0.178, 0.7495], ["P", 0.4334, 0.0299, 0.7603], ["Al", 0.6357, 0.9313, 0.7883], ["Al", 0.6882, 0.5512, 0.6999], ["O", 0.1515, 0.7377, 0.867], ["O", 0.241, 0.6623, 0.7629], ["Al", 0.9903, 0.6695, 0.6984], ["O", 0.0806, 0.1843, 0.6904], ["O", 0.2161, 0.3445, 0.9622], ["O", 0.4769, 0.1479, 0.693], ["Al", 0.1437, 0.9088, 0.7899], ["O", 0.2615, 0.0299, 0.8956], ["O", 0.3945, 0.2922, 0.8971], ["O", 0.0941, 0.7797, 0.8137], ["Al", 0.004, 0.3106, 0.6453], ["O", 0.072, 0.2266, 0.8164], ["O", 0.1476, 0.8113, 0.9609], ["Al", 0.0227, 0.0214, 0.8889], ["O", 0.0138, 0.0601, 0.9635], ["O", 0.4915, 0.1452, 0.9182], ["O", 0.0661, 0.8081, 0.7586], ["O", 0.3417, 0.9031, 0.6672], ["Al", 0.2711, 0.3531, 0.8881], ["O", 0.9319, 0.9595, 0.7304], ["Al", 0.8337, 0.9803, 0.6425], ["O", 0.8453, 0.5307, 0.7679], ["O", 0.5102, 0.4441, 0.7777], ["Al", 0.7844, 0.0199, 0.8487], ["O", 0.8527, 0.1338, 0.7249], ["Al", 0.6367, 0.9818, 0.9493], ["Al", 0.8267, 0.4072, 0.6593], ["Al", 0.0689, 0.6145, 0.8948], ["O", 0.26, 0.7685, 0.9127], ["O", 0.1254, 0.8403, 0.6303], ["O", 0.9914, 0.4412, 0.9627], ["Al", 0.9944, 0.2702, 0.7071], ["O", 0.4725, 0.495, 0.6302], ["O", 0.5203, 0.7402, 0.7906], ["Al", 0.6809, 0.8662, 0.8946], ["O", 0.3565, 0.796, 0.8221], ["O", 0.347, 0.9325, 0.7351], ["O", 0.2968, 0.1571, 0.9426], ["O", 0.9499, 0.4201, 0.6291], ["Al", 0.5025, 0.9054, 0.8419], ["O", 0.2998, 0.4855, 0.9114], ["Al", 0.5108, 0.2653, 0.6628], ["P", 0.0398, 0.0785, 0.8237], ["P", 0.8579, 0.2993, 0.8816], ["O", 0.6872, 0.8486, 0.6285], ["O", 0.5275, 0.9767, 0.7703], ["O", 0.9255, 0.3176, 0.6772], ["P", 0.4381, 0.8662, 0.6515], ["O", 0.1717, 0.3387, 0.6336], ["O", 0.5777, 0.4232, 0.7274], ["Al", 0.2781, 0.886, 0.8856], ["O", 0.8798, 0.9853, 0.824], ["Al", 0.578, 0.0973, 0.8937], ["O", 0.3679, 0.2094, 0.6342], ["O", 0.4469, 0.9777, 0.8696], ["Al", 0.8778, 0.698, 0.7556], ["O", 0.3259, 0.2945, 0.7387], ["O", 0.1392, 0.3904, 0.7257], ["O", 0.0058, 0.8988, 0.914], ["Al", 0.5795, 0.636, 0.7739], ["O", 0.5051, 0.5536, 0.9612], ["O", 0.3125, 0.6514, 0.962], ["Al", 0.6566, 0.8142, 0.6882], ["O", 0.6636, 0.319, 0.6363], ["O", 0.463, 0.9392, 0.9617], ["O", 0.9867, 0.965, 0.6304], ["Al", 0.1441, 0.1809, 0.9424], ["Al", 0.336, 0.353, 0.6453], ["O", 0.994, 0.8431, 0.6736], ["O", 0.7745, 0.1411, 0.9625], ["Al", 0.2933, 0.793, 0.9484], ["Al", 0.9836, 0.7681, 0.9365], ["O", 0.9686, 0.4531, 0.8758], ["P", 0.4614, 0.4251, 0.747], ["O", 0.6535, 0.0125, 0.8213], ["O", 0.6292, 0.986, 0.9123], ["O", 0.2695, 0.3976, 0.8538], ["P", 0.8111, 0.9893, 0.737], ["O", 0.8861, 0.148, 0.6294], ["O", 0.2681, 0.4715, 0.7874], ["O", 0.1001, 0.0321, 0.8], ["O", 0.5286, 0.993, 0.6317], ["O", 0.6736, 0.876, 0.7238], ["Al", 0.1607, 0.4685, 0.7583], ["Al", 0.6668, 0.6995, 0.9474], ["P", 0.8994, 0.4543, 0.7499], ["O", 0.6452, 0.7228, 0.9132], ["O", 0.3269, 0.0115, 0.7827], ["O", 0.6326, 0.6512, 0.6846], ["O", 0.9273, 0.5767, 0.6689], ["O", 0.8776, 0.2033, 0.8613], ["Al", 0.1765, 0.7509, 0.7413], ["Al", 0.2522, 0.2311, 0.7046], ["O", 0.7545, 0.7236, 0.7709], ["P", 0.3628, 0.1611, 0.9132], ["O", 0.7011, 0.2552, 0.8777]]}, "definitions": "The barrier for holes is the channel's valence edge less the insulator's, and that for electrons is the insulator's conduction edge less the channel's. By our own rule, the glass's valence edge passes over one filled level for every 20 anions, which in oxides usually puts it 0.2 to 0.7 eV under the highest, and with nitrogen can put it further. Its conduction edge passes over up to as many empty levels that are spread over fewer than ten atoms.", "run_times": ["r²SCAN and HSE06 on the channel's crystal (4 atoms): 11 s on 16 vCPUs (Intel Xeon).", "melt, quench and vibrations of the glass with PET-MAD, 6 runs (119 atoms): 1,137 to 1,260 s each on 4 vCPUs (Intel Xeon).", "r²SCAN relaxation of the glass in the DFT code, 6 runs (119 atoms): 108 to 383 s each on 16 vCPUs (AMD EPYC, Intel Xeon).", "levels of the glass in the DFT code, once with HSE06 and twice with dielectric-dependent PBE0, 6 runs (119 atoms): 293 to 445 s each on 16 vCPUs (AMD EPYC).", "melt and quench of the insulator on the channel with PET-MAD, 10 runs (301 atoms): 725 to 1,901 s each on 16 vCPUs (AMD EPYC, Intel Xeon).", "r²SCAN relaxation of the stack in the DFT code, 10 runs (391 atoms): 341 to 1,658 s each on 16 vCPUs (AMD EPYC, Intel Xeon)."]}